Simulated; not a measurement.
{"formula": "K3CeU2Se6", "space_group": "C2/m", "property": "a calculation that gave no result", "of": {"calculation": "a calculation of field gradients", "settings": {"element": "K", "spin_orbit": false}}, "method": {"name": "a calculation of field gradients, for the crystal as relaxed in r²SCAN+rVV10", "program": "dft"}, "notes": ["The remaining notes are on the crystal's structure and ground state.", "r²SCAN leaves the 4f electron of trivalent Ce at the Fermi level, which can make an insulator a metal. A partly filled 4f shell has several states in r²SCAN, and a calculation can end in one that is up to 0.1 eV per atom above the lowest.", "A partly filled 5f shell has several states in r²SCAN, and a calculation can end in one that is up to 0.1 eV per atom above the lowest, with another gap and another ranking of the magnetic orders.", "The ground state's moments on uranium are the spins alone, without the orbital moments that spin–orbit coupling brings. The real moments on uranium, and their order, may be quite different, or they may vanish.", "r²SCAN puts the filled 5f levels of uranium too high and the empty ones too low, so the real gap may be much wider than r²SCAN's.", "The ground state's two gaps alone don't show whether spin–orbit coupling has inverted the bands.", "With spin–orbit coupling a gap in r²SCAN+rVV10 is usually too narrow, unless the bands are inverted, so it needn't be nearer the real one than the gap without.", "r²SCAN+rVV10 can choose the wrong magnetic order, or give one to a crystal that really has none."], "caution": "The crystal's structure or ground state is in some doubt; see the notes after the results.", "structure": {"cell": {"a": 7.491, "b": 12.982, "c": 7.966, "beta": 108.29}, "sites": [["K", "2a", 0, 0, 0], ["K", "4g", 0, 0.3344, 0], ["Ce", "2d", 0, 0.5, 0.5], ["U", "4h", 0, 0.167, 0.5], ["Se", "4i", 0.2347, 0, 0.7135], ["Se", "8j", 0.2395, 0.3319, 0.7139]], "relaxed_in": "r²SCAN+rVV10", "starting_structure": "a calculated one from the Alexandria database"}, "ground_state": {"method": "r²SCAN+rVV10", "program": "dft", "energy_above_hull_meV_per_atom": 0, "magnetic_order": "ferromagnetic", "kind_of_order_is_decided_in_this_method": false}, "notes_on_the_results": {"notes": ["The electrons settled in another state when they were calculated again.", "The remaining notes are on the crystal's structure and ground state.", "The magnetic order is undecided, since an order that lay near or below parallel spins in rougher runs has no final run on this structure.", "Relaxing the crystal in its magnetic order failed or led to another order, so its structure is not its own minimum."]}, "run_times": {"this_calculation": ["r²SCAN+rVV10 single point with electric field gradients, with its SCF unconverged, 6 runs (24 atoms, 144 k-points, spin-polarised): 20 to 85 min each on 16 vCPUs, summing to 5.5 h.", "r²SCAN+rVV10 single point with electric field gradients, 3 runs (24 atoms, 144 k-points, spin-polarised): 40 to 73 min each on 32 vCPUs, summing to 3.1 h.", "Together these used 186 vCPU-hours."]}}